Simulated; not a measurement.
{"series": "NO through openings in monolayer h-BN", "what_changes": "the opening", "about": "These values are gathered from the members' own records, and the series may have further members that aren't given here. A pair of members is compared in the methods that have both. The methods disagree on it if two put it in opposite orders, each by more than any stated margin, and it's otherwise too close to tell if one is within that margin. Signs are counted likewise. A percentage is null where the mean size is within the margin. Agreement between methods doesn't show that they're right.", "quantities": [{"quantity": "the highest saddle on the lowest way through that was found, over the free gas and the empty sheet (negative where it's no barrier to a molecule that comes from the gas), in eV", "methods_and_checks": ["Plane-wave PAW DFT in VASP 6.6.1, on a neutral, free-standing sheet. r²SCAN+rVV10 (in TaS₂ and NbS₂, rev-vdW-DF2) relaxed the minima and paths, which the learned potential PET-MAD-S 1.6 proposed, and the other functionals are single points at its structures. Energies are static, with no zero-point terms. This kind missed four of its five marks against measurements, in r²SCAN+rVV10, one of them only for want of two rates. The barriers out of bilayer silica's cage for Ar, Kr and Xe are 1% under, 11% over and 22% over those that we infer from release temperatures on Ru (Zhong et al., Adv. Funct. Mater. 29, 1806583), so their rise from Ar to Xe is 57% too steep. Ten wells on graphene are 19% deeper in all than values scaled from graphite's, and neon's twice as deep. Three wells' heights are within 4%. Of twelve measured limits on rates through perfect sheets, ten are met, and for two we have no rate. We found no measured barrier for a known vacancy, boundary or hole, so those are unchecked. The search can miss a lower path or minimum. Eight random cases were searched again, harder and from another seed: seven gave the same within 2 meV, and one a top 16% higher. In cells 1.8 times as large, three cases on graphene and h-BN had tops and wells within 7%. The other functionals are at the main one's lattice constant, so part of their spread is strain. In graphene and h-BN, RPBE gains about 0.8 eV for each Å by which the sheet's bonds lengthen in all, which can be most of a low barrier, and rev-vdW-DF2 a third of that. On the chalcogenides that turns the relaxations' noise into up to 0.01 eV, or all of helium's well. "], "members": [{"member": "a four-atom hole (one N and its three neighbours) whose 6 rim atoms are replaced by O", "note": "1 of the proposed minima didn't relax in DFT, and could be lower. At the top the sheet's bonds are 0.13 Å shorter in all than when it is empty. By a fit across our cases, that alone raises RPBE+D3(0)'s value by about 0.1 eV, as the sheet isn't at its own lattice constant, so the spread here isn't that of the fully relaxed methods.", "r²SCAN+rVV10": 0.42, "HSE06+D3(BJ)": 0.61, "rev-vdW-DF2": 0.59, "RPBE+D3(0)": 0.79}, {"member": "a six-atom hole (one ring) whose 6 rim atoms each carry one H", "note": "The search met a minimum in which the gas has broken, 1.56 eV under the free gas in r²SCAN+rVV10, which includes any change in the sheet's own form. The barrier to that wasn't calculated. At the bonded minimum the guest has pulled one of the sheet's atoms from its place. At the top the sheet's bonds are 0.41 Å longer in all than when it is empty. By a fit across our cases, that alone lowers RPBE+D3(0)'s value by about 0.3 eV, as the sheet isn't at its own lattice constant, so the spread here isn't that of the fully relaxed methods.", "r²SCAN+rVV10": 1.11, "HSE06+D3(BJ)": 1.33, "rev-vdW-DF2": 1.08, "RPBE+D3(0)": 0.94}, {"member": "a triangular nine-atom hole (six B and three N) whose 9 rim atoms each carry one H", "note": "In r²SCAN+rVV10 the top lies under the free gas, so it's a barrier only to a molecule that has settled in a well. At the top the sheet's bonds are 0.07 Å longer in all than when it is empty. By a fit across our cases, that alone lowers RPBE+D3(0)'s value by about 0.1 eV, as the sheet isn't at its own lattice constant, so the spread here isn't that of the fully relaxed methods.", "r²SCAN+rVV10": -0.064, "HSE06+D3(BJ)": 0.006, "rev-vdW-DF2": -0.056, "RPBE+D3(0)": -0.069}, {"member": "a ten-atom hole (two fused rings) whose 8 rim atoms each carry one H", "note": "At the top the sheet's bonds are 0.32 Å longer in all than when it is empty. By a fit across our cases, that alone lowers RPBE+D3(0)'s value by about 0.3 eV, as the sheet isn't at its own lattice constant, so the spread here isn't that of the fully relaxed methods.", "r²SCAN+rVV10": 0.055, "HSE06+D3(BJ)": 0.197, "rev-vdW-DF2": 0.034, "RPBE+D3(0)": -0.077}, {"member": "a 13-atom hole (the three rings about one B) whose 9 rim atoms each carry one H", "note": "In r²SCAN+rVV10 the path's images show no hump of over 0.02 eV, so no saddle was climbed."}, {"member": "a 16-atom hole (four rings, fused as in pyrene) whose 10 rim atoms each carry one H", "note": "In r²SCAN+rVV10 the path's images show no hump of over 0.02 eV, so no saddle was climbed. The potential also proposed a reaction, whose relaxation in DFT didn't converge. Another proposed path gave no reliable top, and could be lower."}, {"member": "a triangular 16-atom hole (ten B and six N) whose 12 rim atoms are replaced by O", "note": "In r²SCAN+rVV10 the path's images show no hump of over 0.02 eV, so no saddle was climbed. Another proposed path gave no reliable top, and could be lower."}]}, {"quantity": "the lowest unbonded minimum that was found at the opening before any hump of the way through, from above, over the free gas and the empty sheet (negative where it binds), in eV", "methods_and_checks": ["Plane-wave PAW DFT in VASP 6.6.1, on a neutral, free-standing sheet. r²SCAN+rVV10 (in TaS₂ and NbS₂, rev-vdW-DF2) relaxed the minima and paths, which the learned potential PET-MAD-S 1.6 proposed, and the other functionals are single points at its structures. Energies are static, with no zero-point terms. This kind missed four of its five marks against measurements, in r²SCAN+rVV10, one of them only for want of two rates. The barriers out of bilayer silica's cage for Ar, Kr and Xe are 1% under, 11% over and 22% over those that we infer from release temperatures on Ru (Zhong et al., Adv. Funct. Mater. 29, 1806583), so their rise from Ar to Xe is 57% too steep. Ten wells on graphene are 19% deeper in all than values scaled from graphite's, and neon's twice as deep. Three wells' heights are within 4%. Of twelve measured limits on rates through perfect sheets, ten are met, and for two we have no rate. We found no measured barrier for a known vacancy, boundary or hole, so those are unchecked. The search can miss a lower path or minimum. Eight random cases were searched again, harder and from another seed: seven gave the same within 2 meV, and one a top 16% higher. In cells 1.8 times as large, three cases on graphene and h-BN had tops and wells within 7%. The other functionals are at the main one's lattice constant, so part of their spread is strain. In graphene and h-BN, RPBE gains about 0.8 eV for each Å by which the sheet's bonds lengthen in all, which can be most of a low barrier, and rev-vdW-DF2 a third of that. On the chalcogenides that turns the relaxations' noise into up to 0.01 eV, or all of helium's well. "], "members": [{"member": "a four-atom hole (one N and its three neighbours) whose 6 rim atoms are replaced by O", "r²SCAN+rVV10": -0.195, "HSE06+D3(BJ)": -0.144, "rev-vdW-DF2": -0.174, "RPBE+D3(0)": -0.148}, {"member": "a six-atom hole (one ring) whose 6 rim atoms each carry one H", "r²SCAN+rVV10": -0.148, "HSE06+D3(BJ)": -0.095, "rev-vdW-DF2": -0.128, "RPBE+D3(0)": -0.13}, {"member": "a triangular nine-atom hole (six B and three N) whose 9 rim atoms each carry one H", "r²SCAN+rVV10": -0.241, "HSE06+D3(BJ)": -0.175, "rev-vdW-DF2": -0.235, "RPBE+D3(0)": -0.23}, {"member": "a ten-atom hole (two fused rings) whose 8 rim atoms each carry one H", "r²SCAN+rVV10": -0.17, "HSE06+D3(BJ)": -0.14, "rev-vdW-DF2": -0.147}, {"member": "a 13-atom hole (the three rings about one B) whose 9 rim atoms each carry one H", "r²SCAN+rVV10": -0.18, "HSE06+D3(BJ)": -0.144, "rev-vdW-DF2": -0.16, "RPBE+D3(0)": -0.198}, {"member": "a 16-atom hole (four rings, fused as in pyrene) whose 10 rim atoms each carry one H", "r²SCAN+rVV10": -0.168, "HSE06+D3(BJ)": -0.152, "rev-vdW-DF2": -0.162, "RPBE+D3(0)": -0.185}, {"member": "a triangular 16-atom hole (ten B and six N) whose 12 rim atoms are replaced by O", "r²SCAN+rVV10": -0.11, "HSE06+D3(BJ)": -0.07, "rev-vdW-DF2": -0.094, "RPBE+D3(0)": -0.082}]}]}